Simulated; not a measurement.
{"formula": "Ba2CuUO6", "space_group": "I4/m", "property": "lattice thermal conductivity", "of": {"temperature_K": 600}, "method": {"name": "the phonons' Boltzmann equation with three-phonon, four-phonon and isotope scattering but none by spins, and wave-like tunnelling between branches, on forces from r²SCAN", "program": "The DFT code, phono3py 4.13 and FourPhonon 1.3, with our own scripts for the force constants", "known_error": "In our tests near 300 K, some in PBEsol, crystals that were too anharmonic for this method or had imaginary modes came out at 0.3 to 4 times the measured value."}, "notes": ["The crystal is taken as perfectly ordered, and any mixing of its elements on one kind of site, as in a solid solution, would usually lower the conductivity, and greatly if their masses differ widely.", "An element's sites are numbered in the order in which the structure lists them.", "Wavevectors q are in the reciprocal axes of the conventional cell.", "The vibrations are calculated without spin–orbit coupling, which can shift them with such heavy atoms.", "The remaining notes are on the crystal's structure and ground state.", "With spin–orbit coupling a gap in r²SCAN is usually too narrow, so it needn't be nearer the real one than the gap without.", "r²SCAN can choose the wrong magnetic order, or give one to a crystal that really has none."], "caution": "Some of these results are doubtful; see the notes after them.", "values": {"conductivity_W_per_m_K": null}, "structure": {"cell": {"a": 5.753, "c": 8.983}, "sites": [["Ba", "4d", 0, 0.5, 0.25], ["Cu", "2a", 0, 0, 0], ["U", "2b", 0, 0, 0.5], ["O", "4e", 0, 0, 0.2745], ["O", "8h", 0.221, 0.2632, 0]], "relaxed_in": "r²SCAN", "starting_structure": "a calculated one from the Materials Project"}, "ground_state": {"method": "r²SCAN", "program": "dft", "energy_above_hull_meV_per_atom": 21, "magnetic_order": "antiferromagnetic"}, "notes_on_the_results": {"notes": ["The conductivity isn't settled, since at 600 K the calculated widths of its phonons are on average 9.5% of their frequencies, and we trust this perturbation theory only up to 8%. Without four-phonon scattering, whose calculated rates are unsure once they are so high, the mean width would be 6.3%. The fitted force constants give no imaginary phonon.", "The solution itself came to 1.27 W/(m K), as a mean over directions. That and the figures below may be far off, and count as no values. In our tests, crystals that were too anharmonic mostly came out at 0.4 to 0.9 times their measured conductivities, but CuI at 4 times. The force constants were fitted to the forces in 64 randomly displaced supercells, with Born charges found by perturbation theory with PBEsol+U, on the crystal as relaxed in that, with a U of 7 eV on Cu.", "By direction, the solution came to 1.38 W/(m K) in the plane of a and b, and 1.04 along c.", "The forces are those of the antiferromagnetic state that was calculated, at 0 K. Its spins then have less symmetry than the crystal, so the fit averages the force constants over their domains, and misses the harmonic forces by 1.0%. Heat that the spins carry is left out, and so is their scattering of phonons. That scattering would lower the lattice's part, above all where the spins are disordered. In our test at 300 K, MnF₂, MnO and MnTe, and NiO and Fe₂O₃ with a U, came out at 0.7 to 1.4 times their measured conductivities, but Cr₂O₃ at 3.4 times.", "The heat capacity is 2.66 MJ/(m³ K). In displacements as large as classical thermal motion's, the cubic forces are 21% of the harmonic ones. The strongest bonds set that figure, which says little of a loosely held atom. Over all the modes, most of which carry little heat, the phonons' widths are on average 9.5% of their frequencies, and would be 6.3% without four-phonon scattering. Four-phonon collisions make 29% of the scattering of those that carry the heat.", "Half of the heat is carried by phonons below 117 cm⁻¹, and nine tenths below 505, in a spectrum that reaches 725. Half is carried by free paths of over 0.75 nm, in modes that hold 12% of the heat capacity. Half is carried by phonons that are faster than 2.1 km/s, and half by those that live longer than 0.47 ps. These medians follow whichever modes still carry the heat, so more scattering can raise them.", "By frequency, in steps of 100 cm⁻¹ from zero, the shares of the heat are 46, 21, 7, 5, 10 and 9%, with 2% above 600. By branch, counted from the lowest at each wavevector, the first 6 carry 13, 18, 6, 4, 2 and 3%, and the other 24 together 54%.", "These are the 8 modes with the largest shares of the heat on this mesh of 810 wavevectors, each with its number of equivalent wavevectors, its frequency, speed and lifetime, and their joint share: branch 2 at q = (1/9, 0, 0), ×4, 18 cm⁻¹, 2.7 km/s, 12 ps, 2.7%; branch 2 at q = (1/9, 0, 1/5), ×8, 23 cm⁻¹, 2.6 km/s, 3.2 ps, 1.3%; branch 2 at q = (1/9, 1/9, 0), ×4, 24 cm⁻¹, 2.6 km/s, 5.4 ps, 1.0%; branch 3 at q = (0, 0, 1/5), ×2, 28 cm⁻¹, 3.6 km/s, 3.7 ps, 0.9%; branch 2 at q = (1/9, 1/9, 1/5), ×8, 29 cm⁻¹, 2.5 km/s, 2.7 ps, 0.9%; branch 1 at q = (1/9, 0, 1/5), ×8, 20 cm⁻¹, 2.0 km/s, 3.8 ps, 0.9%; branch 2 at q = (1/9, 0, 2/5), ×8, 37 cm⁻¹, 2.4 km/s, 3.1 ps, 0.8%; branch 3 at q = (1/9, 0, 1/5), ×8, 41 cm⁻¹, 4.3 km/s, 0.69 ps, 0.8%. The modes nearest Γ also stand for the longer waves that the mesh misses, so their shares, and those of the lowest frequencies, depend on the mesh. The four-phonon rates are sampled at random, so the lifetime and share of a mode that is scattered mostly that way can be far off.", "It would be 33% higher without four-phonon scattering, the same with one isotope of each element, and 2% lower by relaxation times, which treat every collision as resisting the flow. Tunnelling between modes gives 39% of it, or 0.50 W/(m K), which is left out of the shares of the heat above. Our own correction for the longest sound waves, which phono3py's mesh samples poorly, gives 3% of the conductivity. In grains of 100 nm, whose walls scatter every phonon, it is 1.24 W/(m K), or 98% as much. That includes 0.50 W/(m K) of tunnelling, which was calculated again with the walls' scattering added to the modes' widths. Of the heat in those grains, tunnelling aside, half is carried below 118 cm⁻¹ and nine tenths below 508, and the lowest three branches carry 35%. With tunnelling, the conductivity within such a grain is 1.35 W/(m K) along a, 1.35 along b and 1.02 along c. Tunnelling isn't calculated again for the mean values without four-phonon scattering and with one isotope of each element, but is held at 0.50 W/(m K).", "By the fitted force constants, the lowest optical mode at Γ is 35 cm⁻¹, with 87% of its kinetic energy on O (51% on O2 and 37% on O1) and 13% on Ba; and the lowest mode of the waves that double the cell, at q = (1/2, 0, 1/2), is 52 cm⁻¹, with 60% of its kinetic energy on Ba and 31% on U. Under 40 cm⁻¹ the fit can be off by tens of cm⁻¹, and can hide a weak instability. A mode can be low because its atoms are heavy, so these shares needn't show which atom is held most loosely.", "At 600 K its phonons are strongly damped. Heat then also shifts their frequencies, which is left out, and can change the value by a third or more.", "A separate calculation of its harmonic spectrum, by frozen waves, found no imaginary mode at its own wavevectors.", "The remaining notes are on the crystal's structure and ground state.", "Without a U, the gap in r²SCAN of a compound with moments on an open d shell can be several times too narrow."]}, "run_times": {"this_property": ["Drawing of randomly displaced supercells: 2 s on 4 vCPUs (AMD EPYC).", "r²SCAN single point, 68 runs (spin-polarised): from 18 s (60 atoms, 2×2×2 k-mesh) to 1.9 min (100 atoms, 12 k-points) on 16 vCPUs (AMD EPYC), summing to 54 min.", "PBEsol+U single point, 4 runs (20 atoms, spin-polarised): from 15 s (18 k-points, light settings) to 35 s (32 k-points) on 4 vCPUs (AMD EPYC), summing to 97 s.", "PBEsol+U single point (20 atoms, 144 k-points, spin-polarised): 27 s on 16 vCPUs (AMD EPYC).", "PBEsol+U search for the lowest filling of the orbitals, 2 runs (20 atoms, 8 k-points, spin-polarised, light settings): 12 to 22 s each on 4 vCPUs (AMD EPYC).", "PBEsol+U relaxation (20 atoms, 32 k-points, spin-polarised, 9 steps): 5.3 min on 16 vCPUs (AMD EPYC).", "PBEsol+U single point with band energies, 3 runs (20 atoms, 144 k-points, spin-polarised): from 20 s (bands at 30 k-points) to 37 s (bands at 62 k-points) on 16 vCPUs (AMD EPYC), summing to 88 s.", "PBEsol+U DFPT permittivity and Born charges with their ground state (20 atoms, 72 k-points, 288-point k-mesh for the field's response in a reduced basis, spin-polarised): 8.4 min on 16 vCPUs (AMD EPYC).", "phono3py and FourPhonon, phonon Boltzmann transport with three-phonon scattering and randomly sampled four-phonon processes, after a fit of force constants to given forces (10 atoms, 810 three-phonon q-points): 2.8 min on 16 vCPUs (AMD EPYC).", "Together these used 19 vCPU-hours."]}}